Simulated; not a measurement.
{"step": "Al(hfac)(CH3)* → Al(hfac)* + CH3*", "abbreviations": {"hfac": "hexafluoroacetylacetonate, C5HO2F6"}, "face": "θ-CuAl₂(101)", "about": "Part of a network of reactions for the thermal atomic layer deposition of CuAl2 on itself. The slab was cut from the crystal at rev-vdW-DF2's lattice (a = 6.044, c = 4.870 Å), and is 6.3 Å thick, with its lowest 42% of atoms held and Al and Cu outermost. In rev-vdW-DF2 its surface energy is 20% above that of the lowest face that was tried, (001), at chemical potentials midway between those of the film's equilibria with its two neighbouring solids. In rev-vdW-DF2's tests of this slab with Cl, CO and an adatom, a finer k-mesh than the energies' moved an energy of adsorption by up to 0.03 eV (2.5%), a wider cell (where the site was the same) by 0.01 eV (1.1%), and more held layers by 0.11 eV (10.4%), where the percentages are of those energies' mean size. By rev-vdW-DF2's static energies this ending would take up more Al even at the film's Al-poor limit, so a lone fragment here binds to a face that would probably be partly covered. The film is taken to be this form of the crystal, though it may grow in another, or be amorphous.", "method": "Plane-wave PAW DFT in our DFT code. rev-vdW-DF2 made the structures and vibrations, from starts that learned potentials proposed, and r²SCAN+rVV10, optB88-vdW and RPBE are single points on those structures. optB88-vdW is close kin to rev-vdW-DF2, so their agreement shows little, and RPBE has no dispersion, so it binds large fragments too weakly. A star marks what is adsorbed. Each fragment is alone in its cell on a clean face, where a film that grows is crowded and rough. Energies are electronic, with no zero-point energy unless they say so. The slab is Al64Cu32, with its lowest 40 atoms held, in a cell of 1.88 nm² by 25 Å, with a dipole correction. Its k-mesh is 2×2 shifted for structures and 2×2 shifted for energies, which are extrapolated from a Gaussian smearing of 0.2 eV. Each energy had a search for lower electronic states. rev-vdW-DF2's also tested for a magnet, and the other methods have spin only where it found one. Wavenumbers are with the slab held still, so by the reduced mass the stretch of a bond to one of its atoms is too low, by up to about half where that atom is much the lighter. Reactants and products are each at their lowest found, and apart, from runs that aren't among those timed here. Atoms count as bonded within 1.22 times the sum of their covalent radii plus 0.1 Å, and hollows of different stacking aren't told apart.", "search": "The learned potential PET-MAD began 18 scans and 40 guesses with the bonds half made, and refined the lowest, which it also tried at 24 other places. Another learned potential climbed from 32 copies of the lowest tops. DFT tried 3 of the lowest paths, and a lower one may exist. Moves between sites and conformers are taken to be faster than the step. One calculator jumped between all these structures, which is the likely cause of any warning on its trajectory's energy.", "known_errors": ["Against 15 barriers of small molecules on Ru, Rh, Ir and NiAl, derived from measurements (three are those of functionals that match molecular beams, one of them RPBE), the mean absolute error was 0.41 eV (46% of the mean size) in rev-vdW-DF2, 0.50 (55%) in r²SCAN+rVV10, 0.35 (39%) in optB88-vdW and 0.16 (18%) in RPBE. On average rev-vdW-DF2 put the 7 from the gas 0.56 eV (77%) too low, the 5 splittings on the surface 0.29 eV (31%) too low and the 3 recombinations 0.28 eV (22%) too high. In rev-vdW-DF2, 29 differences between them of over 0.2 eV (0.87 on average) were 58% off, and 86% had the right sign. So rev-vdW-DF2 missed our pass mark (0.2 eV and 25%, with differences under 50% off and 85% right in sign). RPBE met it. Trends between faces are barely tested. No measured case had a halogen, a precursor or a large ligand, or was on Mo or a silicide.", "In all 26 whole reactions that were checked against tabulated enthalpies (of metal halides, carbonyls and RuO₄), all four methods put the way from the gaseous precursor to the film too far uphill, by a mean 1.6 to 1.9 eV a molecule (47% to 57% of the mean size). Their spread doesn't show this error, and how it's shared among the steps is unknown.", "A random 162 steps were searched again on PET-MAD alone, about three times as hard and from another seed. In rev-vdW-DF2 its top was over 0.1 eV lower (about 14% of a typical barrier) in 24, and that much higher in 11. Only 10 of the lower ones were converged saddles that lead to the products, and those were at most 0.5 eV lower.", "As a test of the program alone, VASP made r²SCAN+rVV10 single points on the same structures for 1099 steps of smaller fragments without spin. Its barriers differed from our DFT code's by a mean 0.004 eV (0.6% of their mean size), and by at most 0.03."], "outcome": "The top is a saddle that was converged on DFT's forces, with a negative curvature along its mode. DFT relaxations from its two sides gave the structures before and after it. Those could stop at 0.05 eV/Å, so either may be a shelf and no true minimum.", "top_above_the_reactants_eV": {"rev-vdW-DF2": 0.89, "r²SCAN+rVV10": 0.78, "optB88-vdW": 0.95, "RPBE": 0.83, "range": "0.17 eV, 20% of their mean size (0.17 eV without RPBE)"}, "reaction_energy_eV": {"rev-vdW-DF2": 0.58, "r²SCAN+rVV10": 0.44, "optB88-vdW": 0.7, "RPBE": 0.48, "range": "0.26 eV, 47% of their mean size (0.26 eV without RPBE)", "signs": "agree"}, "rates": {"about": "By transition-state theory, at kT/h over the highest in free energy of the top and the two sides, with no tunnelling, diffusion or count of equivalent paths. Where two fragments meet, a constant is per site, and is to be multiplied by both coverages. The adsorbate's atoms vibrate harmonically on a rigid slab, with imaginary modes and those under 50 cm⁻¹ raised to that, which understates the entropy of what is loosely bound.", "°C": [200, 300, 400], "forward": {"rev-vdW-DF2_zero_point_change_to_the_top_eV": -0.03, "rev-vdW-DF2_prefactor_over_the_top_at_300_°C_per_s": "3.5e+12", "log10_rate_constant_per_s": {"rev-vdW-DF2": [3.4, 5.0, 6.1], "r²SCAN+rVV10": [4.6, 6.0, 7.0], "optB88-vdW": [2.8, 4.5, 5.7], "RPBE": [4.1, 5.6, 6.6], "range": [1.8, 1.5, 1.3], "range_without_RPBE": [1.8, 1.5, 1.3]}}, "backward": {"rev-vdW-DF2_zero_point_change_to_the_top_eV": -0.01, "rev-vdW-DF2_prefactor_over_the_top_at_300_°C_per_s": "1.8e+12", "log10_rate_constant_per_s": {"rev-vdW-DF2": [9.1, 9.6, 10.0], "r²SCAN+rVV10": [8.7, 9.4, 9.8], "optB88-vdW": [9.6, 10.1, 10.4], "RPBE": [8.6, 9.2, 9.7], "range": [1.0, 0.9, 0.7], "range_without_RPBE": [0.9, 0.7, 0.6]}}}, "in_rev-vdW-DF2": {"apart": {"Al(hfac)(CH3)*": "Al to 2 Al and 1 Cu; O to 1 Al (×2); C to 1 Al", "Al(hfac)*": "Al to 2 Al and 1 Cu; C to 1 Cu; O to 1 Al", "CH3*": "C to 1 Al"}, "along_the_path": {"before": {"eV_against_the_top_on_the_structures_mesh": -0.88, "parting_Al1–C2_Å": 1.95, "bonded": "Al to 2 Al and 1 Cu; O to 1 Al (×2); C to 1 Al"}, "top": {"eV_against_the_top_on_the_structures_mesh": 0.0, "parting_Al1–C2_Å": 2.7, "bonded": "Al to 2 Al and 1 Cu; C to 1 Al (×2); O to 1 Al"}, "after": {"eV_against_the_top_on_the_structures_mesh": -0.22, "parting_Al1–C2_Å": 4.17, "bonded": "Al to 2 Al and 1 Cu; C to 1 Al (×2); O to 1 Al"}}, "at_the_top": {"bonds_to_the_slab_Å": {"Al1–Cu(s)": [2.27], "Al1–Al(s)": [2.9, 2.9], "C2–Al(s)": [2.04], "C10–Al(s)": [2.12], "O11–Al(s)": [1.96]}, "own_bonds_Å": {"Al1–O6": 1.75, "O6–C7": 1.35, "C7–C8": 1.35, "C8–C10": 1.5, "Al1–O11": 1.83, "C10–O11": 1.47, "C10–C12": 1.53, "C12–F13": 1.36, "C12–F14": 1.37, "C12–F15": 1.36, "C7–C16": 1.52, "C16–F17": 1.35, "C16–F18": 1.36, "C16–F19": 1.35}, "bader_charge_e": -1.19, "bader_charges_e": {"Al1": 2.1, "C2": -0.72, "O6": -1.32, "C7": 0.57, "C8": -0.06, "C10": -0.06, "O11": -1.42, "C12": 1.71, "F13": -0.62, "F14": -0.65, "F15": -0.63, "C16": 1.74, "F17": -0.63, "F18": -0.63, "F19": -0.62}, "work_function_eV": {"clean": 4.58, "with_it": 4.88}, "d_band_centre_of_the_bonded_atoms_when_clean_eV": -3.3, "largest_move_of_a_slab_atom_Å": 0.34, "wavenumbers_cm-1": "95i 30 39 44 50 59 64 88 102 125 129 144 156 191 220 236 258 284 299 352 376 390 431 449 492 502 535 549 585 601 603 620 661 677 732 751 792 796 873 915 1007 1053 1069 1085 1103 1120 1167 1217 1245 1330 1347 1404 1601 2786 2933 2995 3095", "structure_Å": "Al1 0.00 0.00 1.67; C2 0.97 -2.49 2.06; H3 0.48 -1.80 2.80; H4 2.03 -2.52 2.37; H5 0.51 -3.46 2.29; O6 -0.12 0.81 3.22; C7 -1.08 1.75 3.18; C8 -2.27 1.67 2.53; H9 -2.94 2.53 2.60; C10 -2.81 0.48 1.80; O11 -1.75 -0.45 1.37; C12 -3.72 -0.27 2.76; F13 -3.08 -0.71 3.87; F14 -4.30 -1.37 2.21; F15 -4.73 0.54 3.17; C16 -0.68 3.01 3.92; F17 -1.62 3.98 3.86; F18 0.47 3.53 3.40; F19 -0.45 2.75 5.22; Al(s) -1.60 -1.17 -0.44; Cu(s) 0.84 0.22 -0.43; Al(s) 0.96 -2.20 0.04; Al(s) -3.78 1.12 0.02"}}, "notes": ["Whatever has over nine atoms other than H is in a wider cell than the rest. Each energy is taken against its own cell's clean slab."], "run_times": ["a search for a fragment's poses with the learned potential PET-MAD (115 atoms): 1,242 s on 16 vCPUs (AMD EPYC).", "a search for a step's saddles with the learned potential PET-MAD (115 atoms): 1,560 s on 16 vCPUs (AMD EPYC).", "rev-vdW-DF2 search for a saddle and its ends in our DFT code, with the learned potential PET-MAD choosing the steps (115 atoms): 1,210 s on 16 vCPUs (AMD EPYC).", "rev-vdW-DF2 relaxation of a slab in our DFT code (96 atoms): 142 s on 16 vCPUs (Intel Xeon).", "rev-vdW-DF2 single point on a slab in our DFT code, with a search for lower electronic states, 3 runs (96 to 115 atoms): 40 to 200 s each on 16 vCPUs (AMD EPYC, Intel Xeon).", "r²SCAN+rVV10 single point on a slab in our DFT code, with a search for lower electronic states, 2 runs (96 to 115 atoms): 136 to 175 s each on 16 vCPUs (Intel Xeon).", "optB88-vdW single point on a slab in our DFT code, with a search for lower electronic states, 2 runs (96 to 115 atoms): 31 to 142 s each on 16 vCPUs (AMD EPYC, Intel Xeon).", "RPBE single point on a slab in our DFT code, with a search for lower electronic states, 2 runs (96 to 115 atoms): 27 to 29 s each on 16 vCPUs (AMD EPYC).", "searches for saddles and their ends with a learned potential, and not DFT (115 atoms): 50 s on one shared H100.", "rev-vdW-DF2 force constants of an adsorbate by finite differences in our DFT code, 4 runs (115 atoms): 594 to 852 s each on 16 vCPUs (AMD EPYC)."]}